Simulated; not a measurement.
{"what": "Modifying a surface, as before an etch: O replaced by 2 Br, on bare α-Al₂O₃(1-102)", "coverage": "8 exchanges in the cell, which is 6.6 per nm², or 8/5 for each (1×1) cell of the unreconstructed face", "series": "The coverage changes, through 1, 2, 5 and 8 in the cell.", "method": "Plane-wave PAW DFT in our DFT code, with a smooth cutoff centred on 570 eV, a Γ-centred 2×2 mesh, a dipole correction, and Gaussian smearing of 0.02 eV, extrapolated to zero. Slabs and gases were relaxed in r²SCAN+rVV10. RPBE, rev-vdW-DF2 and HSE06 are single points on the r²SCAN+rVV10 structures and lattice, and of those only rev-vdW-DF2 has dispersion. The cell keeps the untreated lattice, so a modified layer can be strained. Energies have no zero-point, thermal or spin–orbit terms, and none is a barrier. Each slab's energy had a search for lower electronic states, spin-polarised ones included (a lighter one in HSE06). Each gas is the lowest of a few shapes, in each functional's own lowest spin, which needn't be the measured ground state.", "starting_surface": "Al₆₀O₉₀, over 121.7 Å². The slab was cut from the bulk crystal, with 3 layers of five planes, of which the lowest is held. Its back is bare and relaxed.", "search": "Basin hopping with short anneals, on the learned potentials PET-MAD-XS and PET-MAD-S (1.6), which have no spin, tried 16,516 structures, with the added atoms on the surface, in its bonds and beneath it. From the lowest, 200 more were tried on another learned potential. The lowest structures with other added elements were also tried here, first on a learned potential. The surface's own atoms could move, but none was added or lost beyond the exchange, which fixes only the net composition. A structure didn't count if a molecule had come off, if two like added atoms had bonded, if one lay among the held atoms, or if it stood over 6 Å above the starting top. DFT calculated 19 of them and relaxed 8, with PET-MAD-S choosing the optimiser's steps. The lowest in this cell needn't be the real surface's form, nor one that it can reach.", "known_errors": "This surface's values haven't been checked against measurements. On elemental metals, r²SCAN+rVV10 overbound 14 measured adatoms by a mean 12% of their bonds (0.41 eV), and RPBE erred by 5%. Against nine measured enthalpies of reactions among main-group gases, the bare electronic energies were off by a mean 2% (0.16 eV) in r²SCAN+rVV10, 8% in RPBE, 5% in rev-vdW-DF2 and 2% in HSE06. Against four of tungsten's fluorides, which also lack spin–orbit coupling, r²SCAN+rVV10 overbound by a mean 7% (0.9 eV). Removal energies haven't been checked against measurements, and aren't etch rates. They can jump by several eV between coverages, with how well the hole heals. Of about 1,600 whose remaining atoms another calculation also reached, a fifth were over 10% lower with the rest in its lowest known form. RPBE's removal energies can be far below the others'. In one test each on Si, TiN and HfO₂, relaxing the slabs in RPBE at its own volume raised them by 1, 5 and 19% (up to 0.65 eV), which closed under a fifth of that difference. A second search, twice as hard and from another seed, ended over 0.05 eV a cell above or below the first in 3 of 78 plain overlayers, and in 33 of 76 rebuilt layers. Those 33 differed by a median 3% of the mean reaction energy (0.04 eV), and four by over 10%. On the same structures and one k-point, VASP differed from our DFT code by a mean 0.7% in both 173 reaction energies (0.01 eV) and 100 removal energies (0.03 eV). Lower structures can still have been missed. A rebuilt layer's shift of levels depends on the structure that its search ended in, which all the methods share. In 76 such layers a second search moved it by a mean 22% (0.24 eV) in r²SCAN+rVV10, and by up to 2 eV, with a change of sign. It moved 78 plain overlayers' shifts by a mean 4%, and seven of those by 0.05 to 0.5 eV.", "lowest_structure_in_r²SCAN+rVV10": "Back bonds broken in the cell, besides those of the atoms that were exchanged: 28. Added atoms that lie beneath a neighbour: 1. Atoms other than H, N, O, S and halogens that lie over 1.2 Å from the starting places that they best match: 9 Al (up to 5.5 Å; 5 lifted by over 1.5 Å, and at most 4.8). With so many moved, another matching of the atoms could give far fewer broken and new bonds. New bonds among the surface's own atoms: 8 Al–O.", "reaction_energies_eV (negative is downhill)": [{"reaction": "O(surface) + 2 HBr(g) → 2 Br(surface) + H₂O(g)", "mean_from_the_starting_surface": {"r²SCAN+rVV10": -0.41, "RPBE": -0.31, "rev-vdW-DF2": -0.39, "HSE06": -0.32}, "methods_on_its_sign": "they agree", "mean_from_5_to_8_in_the_cell": {"r²SCAN+rVV10": 0.59, "RPBE": 0.05, "rev-vdW-DF2": 0.49, "HSE06": 0.41}}, {"reaction": "O(surface) + Br₂(g) → 2 Br(surface) + 1/2 O₂(g)", "mean_from_the_starting_surface": {"r²SCAN+rVV10": 1.03, "RPBE": 1.1, "rev-vdW-DF2": 1.15, "HSE06": 1.2}, "methods_on_its_sign": "they agree"}], "taking_off_an_atom": {"about": "The energy to take one atom of the surface into the gas, alone or with ligands from within 5 Å. PET-MAD-S ranked up to 12 unlike atoms that have enough within that reach, mostly with only their own and the nearest others, and DFT relaxed what the easiest of those left behind. That had no further search, so each value is an upper bound on its reaction's energy in this cell. A lone atom was taken from a modified site. Bonds and moves are net changes, since a like atom can drop into the hole. Only these products were tried.", "from_this_surface": [{"leaves_as": "AlBr₃(g)", "its_unpaired_electrons_in_r²SCAN+rVV10": 0, "energy_eV": {"r²SCAN+rVV10": 1.12, "RPBE": -0.13, "rev-vdW-DF2": 1.06, "HSE06": 0.31}, "methods_on_the_sign": "they disagree, though the two with dispersion agree", "bonds_cut": {"Al–Br": 2}, "its_ligands": "It had 3 of its 3 ligands already.", "atoms_tried": 6, "largest_move_of_the_rest_Å": 1.33}]}, "the_modified_layer": {"about": "All in r²SCAN+rVV10, as means over each group. For the surface's own atoms, two numbers are the values before and after the modification. Bonds are judged by distance. A back bond joins two of the starting surface's atoms, other than H and terminal groups, and counts as broken once it's 25% longer or another atom has gone into it. ICOHP (more negative for a stronger covalent bond, and not a bond energy) and the bond order ICOBI come from our DFT code's own, still provisional projection, and compare only between bonds of the same elements. Bader's charges are left out where their basins are in doubt. Löwdin's depend on the projection, and show only trends.", "added_atoms": [{"atoms": "10 Br, bonded to 1 Al", "height_over_those_Å": 1.27, "Bader_charge_e": -0.78, "Löwdin_charge_e": -0.19, "Br–Al": {"length_Å": 2.251, "range_Å": [2.22, 2.28], "ICOHP_eV": -6.94, "ICOBI": 0.94}}, {"atoms": "5 Br, bonded to 2 Al", "height_over_those_Å": 0.97, "Bader_charge_e": -0.8, "Löwdin_charge_e": -0.06, "Br–Al": {"length_Å": 2.444, "range_Å": [2.33, 2.66], "ICOHP_eV": -4.56, "ICOBI": 0.58}}, {"atoms": "1 Br, bonded to 2 Al, with at least one of those over 0.6 Å above it", "height_over_those_Å": -0.41, "Bader_charge_e": -0.83, "Löwdin_charge_e": -0.08, "Br–Al": {"length_Å": 2.424, "ICOHP_eV": -4.67, "ICOBI": 0.58}}], "lowest_and_highest_added_atom_over_the_starting_top_Å": [0.08, 5.58], "mean_distance_to_the_nearest_like_added_atom_Å": {"Br": 3.47}, "the_surface's_atoms": [{"atoms": "5 Al, bonded to 1 Br of the added atoms", "rise_Å": 0.34, "Bader_charge_e": [2.59, 2.54], "change_of_Löwdin_charge_e": -0.13, "back_bonds_an_atom": {"before": 5.6, "kept": 2.8, "broken": 1.2, "lost_in_the_exchange": 1.6, "new": {"O": 0.4}}, "kept_back_bonds": {"to": "O", "length_Å": [1.916, 1.77], "ICOHP_eV": [-4.64, -5.85], "ICOBI": [0.412, 0.547]}}, {"atoms": "1 lifted Al, bonded to 1 Br of the added atoms", "rise_Å": 2.51, "Bader_charge_e": [2.58, 2.57], "change_of_Löwdin_charge_e": -0.13, "back_bonds_an_atom": {"before": 5.0, "kept": 3.0, "broken": 1.0, "lost_in_the_exchange": 1.0, "new": {"O": 1.0}}, "kept_back_bonds": {"to": "O", "length_Å": [1.902, 1.853], "ICOHP_eV": [-4.82, -5.06], "ICOBI": [0.45, 0.462]}}, {"atoms": "2 Al, bonded to 2 Br of the added atoms", "rise_Å": 1.17, "Bader_charge_e": [2.58, 2.5], "change_of_Löwdin_charge_e": -0.34, "back_bonds_an_atom": {"before": 5.0, "kept": 1.5, "broken": 2.0, "lost_in_the_exchange": 1.5, "new": {"O": 0.5}}, "kept_back_bonds": {"to": "O", "length_Å": [1.883, 1.741], "ICOHP_eV": [-5.04, -6.24], "ICOBI": [0.473, 0.628]}}, {"atoms": "1 lifted Al, bonded to 2 Br of the added atoms", "rise_Å": 3.51, "Bader_charge_e": [2.58, 2.49], "change_of_Löwdin_charge_e": -0.37, "back_bonds_an_atom": {"before": 5.0, "kept": 1.0, "broken": 3.0, "lost_in_the_exchange": 1.0, "new": {"O": 1.0}}, "kept_back_bonds": {"to": "O", "length_Å": [1.985, 1.815], "ICOHP_eV": [-3.81, -4.73], "ICOBI": [0.362, 0.453]}}, {"atoms": "2 lifted Al, bonded to 3 Br of the added atoms", "rise_Å": 3.26, "Bader_charge_e": [2.58, 2.46], "change_of_Löwdin_charge_e": -0.46, "back_bonds_an_atom": {"before": 5.0, "kept": 1.0, "broken": 1.5, "lost_in_the_exchange": 2.5, "new": {"O": 0.5}}, "kept_back_bonds": {"to": "O", "length_Å": [1.938, 1.821], "ICOHP_eV": [-4.35, -5.06], "ICOBI": [0.411, 0.515]}}, {"atoms": "1 lifted Al, bonded to 4 Br of the added atoms", "rise_Å": 4.78, "Bader_charge_e": [2.58, 2.36], "change_of_Löwdin_charge_e": -0.67, "back_bonds_an_atom": {"before": 5.0, "kept": 0.0, "broken": 2.0, "lost_in_the_exchange": 3.0}}], "broken_back_bonds_in_the_cell": 28}, "levels_eV": {"about": "The edges are the highest filled and lowest empty levels on the mesh, from the vacuum over the top face. The whole slab's are often states of its untreated back, so the upper half's take only levels with a third or more of their weight above about the starting slab's middle, and can jump by 1 eV or more as a level crosses that share. They are a thin slab's, which may be surface states, and aren't the bulk's ionisation energy or electron affinity.", "edges": {"r²SCAN+rVV10": {"before": {"whole_slab": [-6.56, -1.76], "upper_half": [-6.56, -1.76]}, "after": {"whole_slab": [-7.13, -3.54], "upper_half": [-7.13, -2.97]}}, "HSE06": {"before": {"whole_slab": [-7.35, -1.57], "upper_half": [-7.35, -1.57]}, "after": {"whole_slab": [-7.63, -3.4], "upper_half": [-7.63, -2.8]}}}, "rise_of_the_vacuum_level_over_the_held_atoms'_potential": {"r²SCAN+rVV10": 1.83, "RPBE": 1.75, "rev-vdW-DF2": 1.62, "HSE06": 1.88}}, "other_structures": {"others_that_r²SCAN+rVV10_relaxed_to_within_0.01_to_0.2_eV_a_cell": 0}, "structure": {"about": "Relaxed in r²SCAN+rVV10, in Cartesian Å, and without its 80 deepest atoms.", "cell": [[10.798, 0.0, 0.0], [0.674, 11.272, 0.0], [0.0, 0.0, 28.0]], "added": ["Br 2.11 5.86 16.58", "Br 6.57 7.27 15.92", "Br 10.04 8.48 15.72", "Br 5.25 3.23 15.65", "Br 9.57 4.78 15.57", "Br 2.88 9.41 15.43", "Br 7.26 0.19 14.76", "Br 10.76 1.30 14.49", "Br 2.59 4.16 13.23", "Br 2.95 0.80 13.15", "Br 0.92 7.24 13.04", "Br 5.47 5.45 12.56", "Br 6.39 8.93 12.46", "Br 8.93 0.97 11.36", "Br 2.92 9.37 11.09", "Br 9.52 8.87 11.08"], "others": ["Al 1.52 7.65 15.37", "Al 8.50 6.77 14.94", "Al 6.59 2.25 14.10", "O 7.70 3.43 13.38", "O 8.47 6.31 13.20", "Al 9.01 4.54 13.10", "Al 0.90 2.45 12.75", "O 10.44 3.71 12.56", "O 5.91 2.16 12.42", "Al 7.23 6.89 12.00", "Al 6.88 3.52 11.73", "Al 4.61 1.34 11.61", "Al 1.82 5.60 11.53", "O 8.50 4.44 11.20", "O 0.94 2.44 10.91", "Al 10.20 3.59 10.75", "O 4.92 0.02 10.60", "O 3.97 2.60 10.58", "O 0.48 5.06 10.50", "O 2.89 6.34 10.49", "O 7.23 6.69 10.23", "O 6.42 3.80 10.04", "Al 2.34 2.38 9.83", "Al 7.75 5.01 9.51", "Al 4.69 3.73 9.33", "Al 3.88 6.81 9.20", "Al 2.65 10.48 9.18", "Al 6.83 8.06 9.17", "Al 6.42 11.27 9.16", "Al 8.62 1.48 9.15", "Al 10.61 9.10 9.12", "O 9.33 3.13 9.11", "Al 10.99 5.96 9.04", "O 2.46 0.88 8.94", "O 5.09 8.11 8.92", "O 7.28 9.77 8.90", "O 0.92 10.43 8.87", "O 2.83 3.76 8.86", "O 9.28 5.85 8.86", "O 6.93 1.29 8.85", "O 0.68 7.63 8.84", "O 4.88 5.44 8.83", "O 7.27 5.07 7.63", "O 9.45 0.99 7.62", "O 3.49 10.00 7.62", "O 9.72 9.54 7.60", "O 5.27 3.21 7.59", "O 4.88 0.50 7.59", "O 3.10 7.30 7.58", "O 7.68 7.71 7.56", "O 1.07 5.49 7.54", "O 0.71 2.84 7.47", "Al 9.77 2.94 7.25", "Al 2.14 3.98 7.25", "Al 3.06 0.67 7.22", "Al 4.56 8.53 7.21", "Al 6.32 1.78 7.20", "Al 7.92 9.62 7.19", "Al 8.74 6.25 7.18", "Al 5.48 5.14 7.18", "Al 11.20 10.84 7.17", "Al 1.33 7.40 7.14"]}, "run_times": ["r²SCAN+rVV10 relaxation of the starting surface in our DFT code, with other functionals' single points (150 atoms): 1,498 s on 16 vCPUs (Intel Xeon).", "r²SCAN+rVV10 relaxations of a gas in our DFT code, with other functionals' single points, 5 runs (2 to 4 atoms): 55 to 800 s each on 8 vCPUs (AMD EPYC).", "relaxations with the treatment undone, on the learned potential PET-MAD-S (1.6): 144 s on 16 vCPUs (Intel Xeon 6975P-C).", "HSE06 single points in our DFT code, from r²SCAN+rVV10's states (150 atoms): 586 s on 32 vCPUs (Intel Xeon).", "basin hopping on the learned potentials PET-MAD-XS and PET-MAD-S (1.6), 2 runs (158 atoms): 7,355 to 11,702 s each on 16 vCPUs (AMD EPYC, Intel Xeon).", "random changes to structures, with no calculation: 13 s on 4 vCPUs (AMD EPYC).", "relaxations with a learned potential, and not DFT, 4 runs (158 atoms): 3 to 28 s each on one shared H100.", "r²SCAN+rVV10 relaxations of a coverage's candidates in our DFT code, with other functionals' single points (158 atoms): 2,843 s on 16 vCPUs (Intel Xeon 6975P-C).", "r²SCAN+rVV10 relaxations of the surfaces that products leave behind, in our DFT code, with other functionals' single points (154 atoms): 621 s on 16 vCPUs (Intel Xeon 6975P-C).", "HSE06 single points in our DFT code, from r²SCAN+rVV10's states (158 atoms): 65 s on one H100."]}